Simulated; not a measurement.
{"formula": "Hf2TiNi3PdAs4", "space_group": "Pm", "property": "electric field gradients and quadrupole couplings", "method": {"name": "r²SCAN", "program": "our DFT code", "known_error": "In our tests on 74 crystals, 83 quadrupole couplings of various elements lay typically 10% from the measured ones, and within 25% four times in five, though small ones can be far off."}, "notes": ["The gradients are for atoms at rest. Vzz is the tensor's principal value of largest size. A coupling is the size of eQVzz/h, for the isotope's tabulated quadrupole moment Q (Stone, IAEA, INDC(NDS)-0833, 2021). A site's number counts its element's sites in the structure's order.", "Spin–orbit coupling is left out, which can move the gradients at and beside Hf. In our tests it moved some heavy elements' by next to nothing, and Bi's in Bi₂Se₃ by over half."], "caution": "Some of these results are doubtful; see the notes after them.", "values": {"sites": {"Hf1": {"Vzz_1e21_V_per_m2": -9.97, "asymmetry": 0.15, "isotope": "177Hf", "quadrupole_coupling_size_MHz": 813, "highest_NQR_line_MHz": 174}, "Hf2": {"Vzz_1e21_V_per_m2": -15.6, "asymmetry": 0.73, "isotope": "177Hf", "quadrupole_coupling_size_MHz": 1269, "highest_NQR_line_MHz": 256}, "Ti": {"Vzz_1e21_V_per_m2": -1.68, "asymmetry": 0.69, "isotope": "49Ti", "quadrupole_coupling_size_MHz": 10.1, "highest_NQR_line_MHz": 2.05}, "Ni1": {"Vzz_1e21_V_per_m2": 1.57, "asymmetry": 0.24, "isotope": "61Ni", "quadrupole_coupling_size_MHz": 6.14, "highest_NQR_line_MHz": 3.1}, "Ni2": {"Vzz_1e21_V_per_m2": -1.94, "asymmetry": 0.43, "isotope": "61Ni", "quadrupole_coupling_size_MHz": 7.59, "highest_NQR_line_MHz": 3.91}, "Ni3": {"Vzz_1e21_V_per_m2": 1.82, "asymmetry": 0.87, "isotope": "61Ni", "quadrupole_coupling_size_MHz": 7.13, "highest_NQR_line_MHz": 3.99}, "Pd": {"Vzz_1e21_V_per_m2": null}, "As1": {"Vzz_1e21_V_per_m2": 14.7, "asymmetry": 0.79, "Vzz_axis": "at 47° to its shortest bond (to Ni)", "isotope": "75As", "quadrupole_coupling_size_MHz": 110, "highest_NQR_line_MHz": 60.7}, "As2": {"Vzz_1e21_V_per_m2": 1.12, "asymmetry": 0.54, "Vzz_axis": "at 76° to its shortest bond (to Ni)", "isotope": "75As", "quadrupole_coupling_size_MHz": 8.45, "highest_NQR_line_MHz": 4.42}, "As3": {"Vzz_1e21_V_per_m2": 3.92, "asymmetry": 0.12, "Vzz_axis": "towards a neighbouring Pd", "isotope": "75As", "quadrupole_coupling_size_MHz": 29.5, "highest_NQR_line_MHz": 14.8}, "As4": {"Vzz_1e21_V_per_m2": 9.85, "asymmetry": 0.47, "Vzz_axis": "towards a neighbouring Ni", "isotope": "75As", "quadrupole_coupling_size_MHz": 74.1, "highest_NQR_line_MHz": 38.4}}}, "structure": {"cell": {"a": 6.332, "b": 3.765, "c": 7.29, "beta": 90.88}, "sites": [["Hf", "1a", 0, 0, 0], ["Hf", "1b", 0.0683, 0.5, 0.3729], ["Ti", "1a", 0.509, 0, 0.8646], ["Ni", "1a", 0.3992, 0, 0.241], ["Ni", "1a", 0.9064, 0, 0.6224], ["Ni", "1b", 0.6914, 0.5, 0.1206], ["Pd", "1b", 0.1731, 0.5, 0.7458], ["As", "1a", 0.3246, 0, 0.553], ["As", "1a", 0.7665, 0, 0.3155], ["As", "1b", 0.3127, 0.5, 0.0677], ["As", "1b", 0.767, 0.5, 0.7882]], "relaxed_in": "r²SCAN", "starting_structure": "a calculated one from the Open Quantum Materials Database"}, "ground_state": {"method": "r²SCAN", "program": "our DFT code", "energy_above_hull_meV_per_atom": 24, "magnetic_order": "none"}, "notes_on_the_results": {"notes": ["In 10²¹ V/m², Vzz comes out as +2.68 (asymmetry 0.02) at Pd. That isn't given as a value, since it's what is left of large parts that cancel, on which our codes have disagreed.", "By Löwdin's projections, As1's p orbital along the axis of Vzz holds 1.17 electrons, and the two across it 1.31 each on average; As3's p orbital along the axis of Vzz holds 1.31 electrons, and the two across it 1.32 each on average; As4's p orbital along the axis of Vzz holds 1.23 electrons, and the two across it 1.32 each on average. These counts move charge from anions to cations, so they compare only between sites with like neighbours, and to about 0.03 electron. In our tests an imbalance of under 0.2 electron followed the gradient poorly.", "The gradient at Ni1, Ni2 and Ni3 is less sure than the known error says. In our repeats of gradients over 0.3 × 10²¹ V/m² that passed our other checks, our DFT code's and VASP's sizes differed by over a quarter at 17 of 48 sites of Ni and 12 of 44 of Ir, against 4% of all others.", "At Hf1, Hf2, Ti, Ni1, Ni2 and Ni3, a coarser mesh of k-points may change the gradient by up to a quarter, or by 0.04 × 10²¹ V/m² where it is small.", "Where the asymmetry is near 1, Vzz's sign and axis say little."]}, "run_times": {"this_property": ["Our DFT code, r²SCAN single point with electric field gradients, 2 runs (11 atoms): 37 s (512 k-points) and 61 s (1,080 k-points) on 16 vCPUs (AMD EPYC).", "Our DFT code, r²SCAN single point (11 atoms, 512 k-points): 41 s on 16 vCPUs (AMD EPYC).", "Together these used 37 vCPU-minutes."]}}